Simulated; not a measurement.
{"formula": "Na2Mg2F7", "space_group": "Fd-3m", "property": "Bader charges", "method": {"name": "r²SCAN, with Bader's analysis of the density", "program": "our DFT code", "known_error": "In our tests on over 100 crystals, our DFT code's and VASP's mean charges of an element differed by 0.01 e in the median, and by about 0.3 e at most, in perchlorates, where our DFT code's match a calculation with all the electrons."}, "notes": ["Sites are numbered by element in the order of the structure's list, and are given only where an element's atoms differ by 0.05 e or more.", "A Bader charge is not an oxidation state: in a salt it's usually smaller, and in an alloy it also counts how the atoms share the space.", "Our own script averages the atoms' charges, and gives any maximum of the density on a bond between two like atoms of a non-metal or metalloid to those atoms.", "Electrons between the atoms, as in an electride, count as an atom's unless the density has a maximum there.", "The remaining notes are on the crystal's structure and ground state.", "r²SCAN can give a metal moments that are too large, or that the real one lacks, and can choose the wrong order."], "caution": "The crystal's structure or ground state is in some doubt; see the notes after the results.", "values": {"mean_charges_e": {"Na": 0.91, "Mg": 1.79, "F": -0.77}, "charges_of_unlike_sites_e": {"F1": -0.69, "F2": -0.79}, "mean_basin_volumes_Å3": {"Na": 8.5, "Mg": 4.3, "F": 15.6}}, "structure": {"origin_choice": 2, "cell": {"a": 10.258}, "sites": [["Na", "16c", 0, 0, 0], ["Mg", "16d", 0.5, 0.5, 0.5], ["F", "8a", 0.125, 0.125, 0.125], ["F", "48f", 0.4266, 0.125, 0.125]], "relaxed_in": "r²SCAN", "starting_structure": "a calculated one from the Alexandria database"}, "ground_state": {"method": "r²SCAN", "program": "our DFT code", "energy_above_hull_meV_per_atom": 88, "magnetic_order": "ferromagnetic", "kind_of_order_is_decided_in_this_method": false}, "notes_on_the_results": {"notes": ["The remaining notes are on the crystal's structure and ground state.", "The magnetic order is undecided, since the lowest states are too close to rank with confidence.", "The ground state's Fermi level lies less than 0.1 eV below a gap of about 7.9 eV, with 2 holes between them for every 22 atoms. The crystal's carriers and moments are those of holes in its anions' p bands. A functional without exact exchange spreads such holes too far, and so can a hybrid on the same symmetric structure. A real crystal would probably trap them, on single anions or in bonds between two, and not be a magnetic metal."]}, "run_times": {"this_property": ["Our DFT code, r²SCAN single point with Bader charges (22 atoms, 432 k-points, spin-polarised): 20 s on 16 vCPUs (Intel Xeon)."]}}